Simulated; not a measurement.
{"formula": "Ca2LaMn4AmO12", "space_group": "Pm", "property": "orbital make-up of the electronic states", "method": {"name": "r²SCAN+U (U = 1.7 eV on Mn), with Löwdin's projections of the states", "program": "our DFT code", "known_error": "In our tests on eleven compounds of Cr to Ni, VASP's U, which acts on other orbitals than our DFT code's, gave the d states 1 to 9 points more of the valence edge, in one made the lowest empty state another band's, and moved the d states' centre up by up to 0.4 eV and the anion's p down by up to 0.6 in the five where those were compared, while another choice of orbitals often changes a share by 10 to 60% of itself."}, "notes": ["Our DFT code projects the states on free atoms' orbitals, made orthogonal by Löwdin's method, and our own script averages over energy, so counts and shares are approximate.", "A shell's centre is the mean energy of the middle 80% of its filled states, over all its element's atoms, and its marks are the means around their 10% and 90% points. Its count includes its share of the bonds, so a formally empty shell has one too.", "What a shell has below the lowest energy that is counted, as in the 2s bands of N, O and F, is left out, so its count can be short.", "Energies are from the Fermi level, and states are counted down to −12 eV. A shell may have gaps between its marks, so its centre is a mean and needn't be a level. Weight in a distant band can pull a mark far out, and the centre too.", "The U lowers the filled states of the shell that it acts on and raises the empty ones, so these figures depend on its size.", "In reality the 5f states of Am are much changed by spin–orbit coupling and by correlation, which are left out, so their figures are only a rough guide.", "Densities of states are of both spins, and are converged to about 5%, except beside narrow peaks and in dips. Those at the Fermi level are averaged over about 0.1 eV, so beside a steep edge they take in its tail.", "The rest of the states lies in shells that aren't named, such as most elements' outer s, or in no orbital, as between the atoms. Most metals' empty p shells aren't projected on, so their neighbours' counts and shares take in part of that weight.", "The empty d shell of Ca is projected on for the shares, and not for the counts.", "The d shells of Ca, La and Am are wide enough to take in part of the neighbours' states, so their weight in the filled states and at the Fermi level can be too high.", "The f shell of La is empty in the free atom, so its count is mixed in from other states, and its weight in the filled states and at the Fermi level depends much on the projection.", "The remaining notes are on the crystal's structure and ground state.", "Nearly all the compounds of Am from which the hull is built are copies of like elements' compounds, so a missing competing phase is likelier than usual.", "A partly filled 5f shell has several states in r²SCAN, and a calculation can end in one that is up to 0.1 eV per atom above the lowest, with another gap and another ranking of the magnetic orders. In our tests against measurement, r²SCAN bound trivalent americium too weakly, by about 0.8 eV for each Am atom, and tetravalent by 0.4. So it can make americium divalent where it really isn't.", "The ground state's moments on americium are the spins alone, without the orbital moments that spin–orbit coupling brings. In trivalent americium, the usual kind, the orbital moment cancels the spin, so americium may really have no moment.", "r²SCAN puts the filled 5f levels of americium too high and the empty ones too low, which can close a gap, and then makes its magnetic order unreliable.", "r²SCAN+U can choose the wrong magnetic order, or give one to a crystal that really has none."], "caution": "The crystal's structure or ground state is in some doubt; see the notes after the results.", "values": {"filled_shells": {"La 5d": {"electrons_per_atom": 1.2, "centre_eV": -4.2, "lower_mark_eV": -6.2, "upper_mark_eV": -2.3}, "La 4f": {"electrons_per_atom": 0.2, "centre_eV": -3.15, "lower_mark_eV": -5.5, "upper_mark_eV": -1.9}, "Mn 3d": {"electrons_per_atom": 4.9, "centre_eV": -4.6, "lower_mark_eV": -6.5, "upper_mark_eV": -1.6}, "Am 6d": {"electrons_per_atom": 1.2, "centre_eV": -4.41, "lower_mark_eV": -6.4, "upper_mark_eV": -2.2}, "Am 5f": {"electrons_per_atom": 6.1, "centre_eV": -0.96, "lower_mark_eV": -2.7, "upper_mark_eV": -0.2}, "O 2p": {"electrons_per_atom": 5.0, "centre_eV": -3.77, "lower_mark_eV": -6.2, "upper_mark_eV": -2.0}}, "states_at_the_fermi_level_per_eV_per_atom": 0.24, "mean_states_per_eV_per_atom_in_ranges_from_the_fermi_level": {"−1.5 to 0 eV": 0.27, "−0.3 to 0 eV": 0.31, "0 to 0.3 eV": 0.15, "0 to 1.5 eV": 0.14}, "shares_at_the_fermi_level_percent": {"Am 5f": 40, "Mn 3d": 27, "O 2p": 26, "Am 6d": 1, "the rest": 5}, "states_at_the_fermi_level_per_eV_per_atom_of_its_element": {"Ca 3d": 0.008, "La 5d": 0.018, "La 4f": 0.007, "Mn 3d": 0.32, "Am 6d": 0.031, "Am 5f": 1.88, "O 2p": 0.1}}, "structure": {"cell": {"a": 5.381, "b": 7.659, "c": 5.428, "beta": 90.59}, "sites": [["Ca", "1a", 0, 0, 0], ["Ca", "1b", 0.5008, 0.5, 0.4193], ["La", "1a", 0.5129, 0, 0.4908], ["Mn", "2c", 0.007, 0.2522, 0.4588], ["Mn", "2c", 0.5072, 0.2512, 0.9603], ["Am", "1b", 0.0096, 0.5, 0.9246], ["O", "1a", 0.0658, 0, 0.4442], ["O", "1a", 0.4383, 0, 0.9512], ["O", "1b", 0.5798, 0.5, 0.9768], ["O", "1b", 0.9375, 0.5, 0.4749], ["O", "2c", 0.2145, 0.288, 0.1655], ["O", "2c", 0.2968, 0.2899, 0.6701], ["O", "2c", 0.7176, 0.2194, 0.2487], ["O", "2c", 0.7999, 0.2187, 0.7538]], "relaxed_in": "r²SCAN+U (U = 1.7 eV on Mn)", "starting_structure": "a guess, made by putting other elements into another crystal's structure, with its cell estimated from like compounds, by learned potentials and a fit to DFT's volumes"}, "ground_state": {"method": "r²SCAN+U", "program": "our DFT code", "energy_above_hull_meV_per_atom": 18, "magnetic_order": "ferromagnetic", "kind_of_order_is_decided_in_this_method": false}, "notes_on_the_results": {"notes": ["Within 1.5 eV of the Fermi level the density of states, per eV and atom and averaged over about 0.1 eV, is highest (0.53) at −1.05 eV. It stays above half of that from −1.23 to −0.93 eV. Unaveraged, it is under 0.002, as in a gap or a very light band, from about −1.58 to −1.23 eV.", "The remaining notes are on the crystal's structure and ground state.", "The magnetic order is undecided, since the lowest states are too close to rank with confidence.", "The electrons with a U may settle in several states, and this is the lowest that a search found in this cell.", "The crystal comes out as a metal with its U, which suits insulators: a U favours moments, and an order of charges or orbitals that would open a gap can be missed."]}, "run_times": {"this_property": ["Our DFT code, r²SCAN+U single point with density of states, 2 runs (20 atoms, 245 k-points, 1,296-point k-mesh for the density of states, spin-polarised): 3.6 to 8.7 min each on 16 vCPUs.", "Of these, the runs added for the analysis of the shells (methods run: r²SCAN+U) used 2.3 vCPU-hours.", "Of these, the runs added for the analysis of the Fermi level (methods run: r²SCAN+U) used 57 vCPU-minutes.", "A calculation may also rest on runs that weren't added for it."]}}